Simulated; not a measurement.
{"material": "amorphous SiO₂/largely crystalline HfO₂ with an oxide layer of 75% Mg and 25% Li", "family": "dipole layers between amorphous silica and largely crystalline hafnia", "design": {"dopant": "Mg", "codopant": "Li", "share": 25}, "added_cations_1e14_per_cm2": {"Li": 1.81, "Mg": 5.44}, "method": "Learned potentials made this structure. NEP89 quenched the two films, and PET-MAD relaxed them, and then, with every mass set to 25 u, melted the middle of the stack at 5000 K, held it at 3200 K for 4.5 ps, cooled it to 1400 K in 9 ps and then to 100 K, and relaxed it. r²SCAN at 500 eV (PAW, Γ point, dipole correction) then relaxed it for up to 12 steps, towards 0.12 eV/Å. Atoms tagged 0 stayed where the potentials put them, and those tagged 2 moved as one body. The undoped stacks' and crystalline oxides' values were calculated beforehand in the DFT code, with the same PAW files. A threshold shift is the vacuum step of a blank, which is the same stack with a layer of HfO₂, less this stack's.", "check_against_measurements": "This method missed its check: for six elements, differences between mean shifts were 0.32 V off, where 0.25 was allowed and predicting no change gives 0.44. That supports a large change's direction, and not its size. The other quantities are unchecked. No measured shift was compared for Li.", "limits": "There is no silicon channel, gate metal or fixed charge, and the layer was put at the interface by hand. The potentials have no explicit long-range electrostatics. PET-MAD's energies favour large dipoles more than r²SCAN's do, so it probably exaggerates differences between layers. The slab's free faces can set its gap. The melt's height is fixed by an assumed volume for each oxide, which the added thickness mostly repeats.", "note": "This is one small glass. Its step scatters from glass to glass by 0.6 to 1.2 V, depending on the layer, so only the mean of many is a prediction. A state's shares are as the DFT code divides it among the atoms, and another division would give other shares.", "zero_of_the_shifts": "The blank only adds HfO₂ to HfO₂, which should shift nothing, yet its vacuum step lies 0.26 ± 0.05 V from that of the stack with no layer, for an unknown cause. So the zero of these shifts is unsure by about that much, and those from the blank were mostly more negative than the measured ones.", "threshold_shift_of_all_cells_V": {"mean": -0.521, "standard_error": 0.086, "cells": 126, "mean_from_the_stack_with_no_layer": -0.262}, "r2SCAN": {"vacuum_step_hafnia_less_silica_eV": -1.057, "slab_gap_eV": 4.459, "highest_filled_state_shares": {"O": 0.94, "Si": 0.04, "Hf": 0.01, "Mg": 0.01, "Li": 0.0}, "lowest_empty_state_shares": {"O": 0.47, "Si": 0.02, "Hf": 0.45, "Mg": 0.06, "Li": 0.0}, "threshold_shift_V": -0.772, "largest_force_left_eV_per_angstrom": 0.043, "dopants": {"Li": {"effective_coordination_number": 2.77, "oxygen_bond_angstrom": 1.878, "share_of_its_oxygens_on_Si": 1.0, "share_of_its_oxygens_on_Hf": 0.4}, "Mg": {"effective_coordination_number": 4.13, "oxygen_bond_angstrom": 2.051, "share_of_its_oxygens_on_Si": 0.48, "share_of_its_oxygens_on_Hf": 0.78}}, "Si_O_Si_bridges": 40, "oxygens_on_one_Si": 16, "O_O_bonds": 0}, "structure_from_the_learned_potentials": {"cell_angstrom": [10.5, 10.5, 28.0], "elements": "O O Si O O Si O O O O Si Si O Si O O Si Si Si O Si O O O Si Si O O O O Si Si O O O O Si O O O O O Si O Si Si O Si O O O O Si O O O O O O O O Si O Si Si Si O O Si O O O O O Hf O O O O O O Hf Hf Hf Hf O Hf Hf O O O O O O O Hf O Hf O O O O O O Hf O Hf Hf O O Hf O Hf O O O O O Hf Hf Hf O O Hf O O O Hf O O O Hf Hf O O Hf O O O O Hf Hf O O Mg O Li Mg O Mg O Li O Mg O Mg Mg O O", "tags": "100111001101111001110010100101000110100000010100001100010110011111110101211221212111122111112222212112211222112221221111111122221112212212112222111111111111111", "positions_angstrom": [[0.756, 5.947, 15.181], [4.109, 6.675, 7.424], [1.584, 4.051, 7.947], [8.923, 8.128, 11.68], [7.366, 5.654, 11.052], [1.857, 3.05, 10.608], [2.352, 7.379, 5.671], [8.678, 5.124, 7.564], [2.075, 1.741, 9.644], [8.301, 3.757, 9.552], [1.629, 8.667, 6.391], [10.402, 6.693, 14.036], [1.598, 1.179, 16.411], [1.538, 8.752, 9.623], [7.014, 0.057, 16.7], [1.655, 8.47, 8.017], [7.398, 9.168, 8.48], [1.97, 8.639, 14.347], [9.205, 9.538, 10.935], [5.441, 9.165, 15.125], [3.836, 0.393, 6.249], [2.869, 3.189, 7.479], [0.882, 7.882, 13.378], [0.127, 3.354, 7.783], [4.743, 2.56, 11.177], [7.943, 5.652, 6.2], [7.91, 9.407, 5.38], [0.108, 9.454, 10.09], [6.96, 10.434, 7.56], [1.692, 7.402, 10.43], [5.672, 6.67, 7.844], [6.789, 10.482, 5.939], [5.194, 10.15, 5.699], [2.791, 9.786, 9.865], [3.33, 7.713, 14.184], [5.534, 3.272, 6.605], [1.78, 0.977, 14.778], [0.074, 8.82, 5.903], [6.182, 8.06, 8.539], [6.534, 6.389, 6.512], [7.602, 4.289, 5.328], [2.514, 9.981, 5.997], [3.943, 3.288, 6.25], [6.063, 7.553, 13.226], [9.007, 8.393, 6.106], [4.997, 7.732, 14.449], [3.984, 0.674, 7.854], [2.973, 6.073, 6.418], [8.116, 2.613, 7.231], [3.692, 1.853, 5.495], [8.936, 7.365, 14.372], [1.723, 4.342, 9.544], [9.042, 3.619, 8.078], [3.614, 4.779, 5.595], [7.008, 1.477, 5.295], [2.936, 2.056, 14.41], [8.846, 6.849, 5.553], [3.341, 3.392, 11.22], [8.647, 2.432, 13.632], [8.65, 8.45, 7.704], [5.913, 5.393, 8.812], [3.332, 0.714, 9.361], [0.242, 1.072, 14.19], [9.23, 0.861, 13.538], [4.338, 2.795, 14.032], [6.885, 4.61, 9.942], [9.968, 5.769, 12.735], [8.187, 10.408, 14.338], [7.038, 2.917, 6.065], [9.309, 0.297, 11.993], [1.665, 5.462, 7.169], [4.566, 1.231, 10.281], [0.482, 5.959, 22.699], [7.614, 4.981, 13.851], [2.692, 4.106, 18.558], [8.122, 7.701, 20.69], [5.401, 0.705, 20.885], [5.658, 2.389, 15.091], [8.166, 2.449, 22.645], [1.656, 9.716, 18.587], [0.476, 2.46, 22.704], [5.41, 9.416, 17.381], [2.738, 7.888, 18.664], [7.512, 3.61, 15.126], [7.797, 6.712, 12.688], [0.474, 9.462, 22.705], [6.874, 4.2, 22.272], [7.944, 7.602, 18.585], [9.175, 7.891, 16.942], [1.225, 8.809, 15.757], [5.032, 6.359, 15.308], [6.632, 7.663, 16.99], [8.122, 4.198, 20.687], [8.166, 9.446, 22.65], [5.401, 4.205, 20.882], [1.624, 7.711, 22.276], [0.151, 0.707, 20.888], [0.097, 2.454, 17.407], [2.872, 7.716, 20.689], [4.062, 2.572, 18.963], [6.865, 2.316, 18.379], [8.122, 0.697, 20.692], [5.401, 7.708, 20.884], [9.629, 0.594, 17.212], [5.249, 6.019, 17.322], [0.149, 7.71, 20.889], [4.286, 2.456, 21.171], [6.872, 7.701, 22.275], [6.781, 9.409, 18.901], [9.327, 2.549, 19.006], [1.622, 0.71, 22.279], [8.171, 5.945, 22.645], [9.537, 2.454, 21.174], [4.098, 9.547, 19.074], [5.725, 2.453, 22.699], [2.917, 9.462, 22.65], [5.924, 3.47, 10.576], [1.016, 4.326, 17.481], [7.856, 4.147, 18.484], [0.129, 9.232, 17.389], [2.923, 0.792, 18.483], [1.562, 2.284, 18.785], [8.988, 3.666, 16.581], [7.969, 0.588, 18.479], [2.873, 4.208, 20.686], [2.922, 5.96, 22.64], [2.92, 2.463, 22.648], [9.539, 5.954, 21.173], [2.4, 10.16, 14.016], [9.322, 9.336, 19.077], [3.755, 5.962, 19.0], [9.535, 9.457, 21.176], [6.871, 0.7, 22.276], [4.047, 7.795, 17.187], [5.729, 5.954, 22.696], [4.289, 5.957, 21.168], [6.53, 4.378, 16.772], [0.151, 4.205, 20.888], [9.197, 5.826, 18.816], [1.046, 7.305, 17.994], [1.627, 4.208, 22.274], [4.285, 9.457, 21.175], [5.724, 9.453, 22.703], [2.872, 0.714, 20.693], [6.33, 0.44, 14.88], [5.04, 2.101, 12.708], [2.55, 5.886, 10.27], [10.471, 5.973, 17.104], [0.643, 3.065, 11.597], [7.953, 8.676, 15.526], [7.938, 9.726, 9.896], [0.27, 7.285, 11.584], [6.641, 5.866, 18.835], [3.121, 5.489, 15.099], [4.023, 4.318, 13.912], [5.226, 2.573, 17.236], [9.636, 3.836, 12.455], [3.818, 4.452, 16.903], [4.364, 0.691, 17.075]]}, "structure_after_r2SCAN": {"cell_angstrom": [10.5, 10.5, 28.0], "elements": "O O Si O O Si O O O O Si Si O Si O O Si Si Si O Si O O O Si Si O O O O Si Si O O O O Si O O O O O Si O Si Si O Si O O O O Si O O O O O O O O Si O Si Si Si O O Si O O O O O Hf O O O O O O Hf Hf Hf Hf O Hf Hf O O O O O O O Hf O Hf O O O O O O Hf O Hf Hf O O Hf O Hf O O O O O Hf Hf Hf O O Hf O O O Hf O O O Hf Hf O O Hf O O O O Hf Hf O O Mg O Li Mg O Mg O Li O Mg O Mg Mg O O", "tags": "100111001101111001110010100101000110100000010100001100010110011111110101211221212111122111112222212112211222112221221111111122221112212212112222111111111111111", "positions_angstrom": [[1.03, 5.767, 15.066], [4.109, 6.675, 7.424], [1.584, 4.051, 7.947], [9.068, 8.034, 11.626], [7.44, 5.64, 10.994], [1.896, 2.984, 10.608], [2.352, 7.379, 5.671], [8.678, 5.124, 7.564], [2.105, 1.688, 9.631], [8.293, 3.725, 9.533], [1.629, 8.667, 6.391], [10.678, 6.545, 13.94], [1.9, 0.941, 16.342], [1.632, 8.699, 9.618], [7.342, -0.117, 16.638], [1.655, 8.47, 8.017], [7.398, 9.168, 8.48], [2.268, 8.467, 14.264], [9.302, 9.454, 10.887], [5.73, 8.988, 15.076], [3.836, 0.393, 6.249], [2.869, 3.189, 7.479], [1.144, 7.754, 13.306], [0.127, 3.354, 7.783], [4.803, 2.505, 11.155], [7.943, 5.652, 6.2], [7.91, 9.407, 5.38], [0.192, 9.376, 10.044], [6.96, 10.434, 7.56], [1.84, 7.337, 10.387], [5.672, 6.67, 7.844], [6.789, 10.482, 5.939], [5.194, 10.15, 5.699], [2.87, 9.739, 9.866], [3.619, 7.535, 14.108], [5.534, 3.272, 6.605], [2.085, 0.786, 14.71], [0.074, 8.82, 5.903], [6.182, 8.06, 8.539], [6.534, 6.389, 6.512], [7.602, 4.289, 5.328], [2.514, 9.981, 5.997], [3.943, 3.288, 6.25], [6.321, 7.39, 13.168], [9.007, 8.393, 6.106], [5.274, 7.565, 14.397], [3.984, 0.674, 7.854], [2.973, 6.073, 6.418], [8.116, 2.613, 7.231], [3.692, 1.853, 5.495], [9.205, 7.174, 14.32], [1.771, 4.292, 9.552], [9.042, 3.619, 8.078], [3.614, 4.779, 5.595], [7.008, 1.477, 5.295], [3.218, 1.903, 14.388], [8.846, 6.849, 5.553], [3.374, 3.289, 11.255], [8.898, 2.204, 13.695], [8.65, 8.45, 7.704], [5.913, 5.393, 8.812], [3.367, 0.678, 9.361], [0.552, 0.878, 14.102], [9.517, 0.667, 13.516], [4.63, 2.623, 13.997], [6.899, 4.596, 9.918], [10.237, 5.684, 12.604], [8.523, 10.166, 14.309], [7.038, 2.917, 6.065], [9.471, 0.195, 11.947], [1.665, 5.462, 7.169], [4.622, 1.193, 10.241], [0.83, 5.775, 22.618], [8.031, 4.721, 13.691], [3.028, 3.926, 18.48], [8.47, 7.516, 20.609], [5.749, 0.521, 20.804], [5.974, 2.199, 15.007], [8.514, 2.265, 22.563], [2.003, 9.526, 18.516], [0.824, 2.275, 22.623], [5.741, 9.233, 17.322], [3.074, 7.702, 18.588], [7.818, 3.433, 15.068], [8.043, 6.577, 12.623], [0.822, 9.278, 22.624], [7.222, 4.016, 22.191], [8.291, 7.422, 18.508], [9.524, 7.723, 16.879], [1.562, 8.623, 15.692], [5.334, 6.191, 15.251], [6.971, 7.485, 16.916], [8.47, 4.014, 20.605], [8.514, 9.262, 22.569], [5.749, 4.021, 20.801], [1.972, 7.526, 22.195], [0.499, 0.523, 20.807], [0.434, 2.277, 17.33], [3.22, 7.532, 20.608], [4.398, 2.395, 18.881], [7.208, 2.14, 18.313], [8.47, 0.513, 20.611], [5.749, 7.524, 20.803], [9.954, 0.414, 17.146], [5.584, 5.842, 17.258], [0.497, 7.526, 20.808], [4.634, 2.272, 21.09], [7.22, 7.517, 22.194], [7.124, 9.221, 18.834], [9.68, 2.376, 18.928], [1.97, 0.526, 22.198], [8.519, 5.76, 22.564], [9.885, 2.27, 21.092], [4.441, 9.361, 18.998], [6.073, 2.269, 22.618], [3.265, 9.277, 22.568], [5.922, 3.484, 10.558], [1.365, 4.142, 17.371], [8.201, 3.971, 18.412], [0.472, 9.071, 17.323], [3.261, 0.606, 18.408], [1.904, 2.103, 18.69], [9.306, 3.471, 16.5], [8.306, 0.403, 18.406], [3.221, 4.024, 20.605], [3.27, 5.776, 22.559], [3.268, 2.279, 22.566], [9.887, 5.77, 21.092], [2.715, 9.986, 13.935], [9.67, 9.156, 19.002], [4.107, 5.774, 18.923], [9.883, 9.273, 21.095], [7.219, 0.516, 22.195], [4.381, 7.618, 17.116], [6.077, 5.77, 22.615], [4.637, 5.773, 21.086], [6.848, 4.201, 16.704], [0.499, 4.021, 20.807], [9.548, 5.639, 18.726], [1.388, 7.116, 17.921], [1.975, 4.024, 22.193], [4.633, 9.273, 21.093], [6.072, 9.269, 22.621], [3.22, 0.53, 20.611], [6.66, 0.239, 14.819], [5.232, 1.967, 12.622], [2.705, 5.814, 10.272], [10.813, 5.796, 17.013], [0.679, 2.97, 11.591], [8.284, 8.489, 15.492], [7.996, 9.679, 9.899], [0.402, 7.163, 11.482], [6.99, 5.69, 18.76], [3.427, 5.292, 15.057], [4.352, 4.152, 13.869], [5.564, 2.387, 17.178], [9.741, 3.754, 12.546], [4.152, 4.267, 16.829], [4.701, 0.512, 17.004]]}, "run_times": ["melt and quench of 2 cells with the learned potential PET-MAD, 64 runs (159 atoms): 2,486 to 4,878 s each on 4 vCPUs (AMD EPYC, Intel Xeon).", "r²SCAN relaxation, 127 runs (159 atoms): 87 to 1,360 s each on 16 vCPUs (AMD EPYC, Intel Xeon).", "HSE06 single point, 4 runs (159 atoms): 569 to 758 s each on 16 vCPUs (Intel Xeon)."]}